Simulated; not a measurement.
{"formula": "RbHgSbCl6", "space_group": "P312", "property": "electric field gradients and quadrupole couplings", "method": {"name": "r²SCAN+rVV10", "program": "dft", "known_error": "These runs use's own PAW data, which differ from the ground state's."}, "notes": ["The gradients are for atoms at rest. Vzz is the tensor's principal value of largest size. A coupling is the size of eQVzz/h, for the isotope's tabulated quadrupole moment Q (Stone, IAEA, INDC(NDS)-0833, 2021).", "Spin–orbit coupling is left out, which can move the gradients at and beside Hg and Sb. In our tests it moved some heavy elements' by next to nothing, and Bi's in Bi₂Se₃ by over half.", "We haven't compared a gradient at Hg with measurement, so the known error doesn't cover it.", "The remaining notes are on the crystal's structure and ground state.", "The gap of a halide in r²SCAN+rVV10 is typically 25 to 35% too narrow, by our tests."], "values": {"sites": {"Rb": {"Vzz_1e21_V_per_m2": -0.76, "asymmetry": 0.0, "isotope": "87Rb", "quadrupole_coupling_size_MHz": 2.46, "highest_NQR_line_MHz": 1.23}, "Hg": {"Vzz_1e21_V_per_m2": 0.53, "asymmetry": 0.0, "Vzz_axis": "along c", "isotope": "201Hg", "quadrupole_coupling_size_MHz": 4.92, "highest_NQR_line_MHz": 2.46}, "Sb": {"Vzz_1e21_V_per_m2": 0.063, "asymmetry": 0.0, "isotope": "121Sb", "quadrupole_coupling_size_MHz": 0.822, "highest_NQR_line_MHz": 0.247}, "Cl": {"Vzz_1e21_V_per_m2": -9.72, "asymmetry": 0.66, "isotope": "35Cl", "quadrupole_coupling_size_MHz": 19.2, "highest_NQR_line_MHz": 10.3}}}, "structure": {"cell": {"a": 6.952, "c": 6.894}, "sites": [["Rb", "1a", 0, 0, 0], ["Hg", "1d", "1/3", "2/3", 0.5], ["Sb", "1f", "2/3", "1/3", 0.5], ["Cl", "6l", 0.377, 0.0013, 0.2762]], "relaxed_in": "r²SCAN+rVV10", "starting_structure": "a calculated one from the Alexandria database"}, "ground_state": {"method": "r²SCAN+rVV10", "program": "dft", "energy_above_hull_meV_per_atom": 61, "magnetic_order": "none"}, "run_times": {"this_property": ["r²SCAN+rVV10 single point with electric field gradients (9 atoms, 150 k-points): 21 s on 4 vCPUs (Intel Xeon)."]}}